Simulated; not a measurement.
{"formula": "MgIrPtB", "space_group": "Amm2", "property": "electric field gradients and quadrupole couplings", "method": {"name": "r²SCAN", "program": "dft", "known_error": "These runs use's own PAW data, which differ from the ground state's."}, "notes": ["The gradients are for atoms at rest. Vzz is the tensor's principal value of largest size. A coupling is the size of eQVzz/h, for the isotope's tabulated quadrupole moment Q (Stone, IAEA, INDC(NDS)-0833, 2021).", "Spin–orbit coupling is left out, which can move the gradients at and beside Ir and Pt. In our tests it moved some heavy elements' by next to nothing, and Bi's in Bi₂Se₃ by over half.", "We haven't compared a gradient at Pt with measurement, so the known error doesn't cover it."], "caution": "Some of these results are doubtful; see the notes after them.", "structure": {"cell": {"a": 2.831, "b": 2.843, "c": 13.071}, "sites": [["Mg", "2a", 0, 0, 0], ["Ir", "2b", 0.5, 0, 0.3438], ["Pt", "2b", 0.5, 0, 0.6477], ["B", "2a", 0, 0, 0.7783]], "relaxed_in": "r²SCAN", "starting_structure": "a calculated one from the Alexandria database"}, "values": {"sites": {"Mg": {"Vzz_1e21_V_per_m2": -0.88, "asymmetry": 0.51, "isotope": "25Mg", "quadrupole_coupling_size_MHz": 4.23, "highest_NQR_line_MHz": 1.21}, "Ir": {"Vzz_1e21_V_per_m2": 14.5, "asymmetry": 0.66, "Vzz_axis": "along c", "isotope": "191Ir", "quadrupole_coupling_size_MHz": 286, "highest_NQR_line_MHz": 153}, "Pt": {"Vzz_1e21_V_per_m2": -15.4, "asymmetry": 0.05}, "B": {"Vzz_1e21_V_per_m2": -0.16, "asymmetry": 0.26, "isotope": "11B", "quadrupole_coupling_size_MHz": 0.161, "highest_NQR_line_MHz": 0.081}}}, "ground_state": {"method": "r²SCAN", "program": "dft", "energy_above_hull_meV_per_atom": 75, "magnetic_order": "none"}, "notes_on_the_results": {"notes": ["By Löwdin's projections in the DFT code, Ir's d orbitals hold 8.04 electrons, and dxy + dx²−y² − (dxz + dyz)/2 − dz² is −0.42, with z along the axis of Vzz. These counts move charge from anions to cations, so they compare only between sites with like neighbours, and to about 0.03 electron. A positive imbalance makes Vzz more positive, but uneven p orbitals, which aren't counted, often outweigh it.", "The gradient at Pt is what is left of large parts that cancel.", "The gradient at Ir is less sure than the known error says.", "At Mg, Pt and B, a coarser mesh of k-points may change the gradient by up to a quarter, or by 0.04 × 10²¹ V/m² where it is small."]}, "run_times": {"this_property": ["r²SCAN single point with electric field gradients (4 atoms, 19,440 k-points): 4.5 min on 4 vCPUs (Intel Xeon).", "r²SCAN single point with electric field gradients on a coarser k-mesh as a check (4 atoms, 7,840 k-points): 2.5 min on 4 vCPUs (Intel Xeon).", "r²SCAN single point (4 atoms, 4,000 k-points): 40 s on 4 vCPUs (AMD EPYC).", "Together these used 30 vCPU-minutes."]}}